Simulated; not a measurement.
{"material": "amorphous SiO₂/largely crystalline HfO₂ with an oxide layer of 50% Ba and 50% Po", "family": "dipole layers between amorphous silica and largely crystalline hafnia", "design": {"dopant": "Ba", "codopant": "Po", "share": 50}, "added_cations_1e14_per_cm2": {"Ba": 3.63, "Po": 3.63}, "method": "Learned potentials made this structure. NEP89 quenched the two films, and PET-MAD relaxed them, and then, with every mass set to 25 u, melted the middle of the stack at 5000 K, held it at 3200 K for 4.5 ps, cooled it to 1400 K in 9 ps and then to 100 K, and relaxed it. r²SCAN at 500 eV (PAW, Γ point, dipole correction) then relaxed it for up to 12 steps, towards 0.12 eV/Å. Atoms tagged 0 stayed where the potentials put them, and those tagged 2 moved as one body. The undoped stacks' and crystalline oxides' values were calculated beforehand in the DFT code, with the same PAW files. A threshold shift is the vacuum step of a blank, which is the same stack with a layer of HfO₂, less this stack's.", "check_against_measurements": "This method missed its check: for six elements, differences between mean shifts were 0.32 V off, where 0.25 was allowed and predicting no change gives 0.44. That supports a large change's direction, and not its size. The other quantities are unchecked. No measured shift was compared for Ba. No measured shift was compared for Po.", "limits": "There is no silicon channel, gate metal or fixed charge, and the layer was put at the interface by hand. The potentials have no explicit long-range electrostatics. PET-MAD's energies favour large dipoles more than r²SCAN's do, so it probably exaggerates differences between layers. The slab's free faces can set its gap. The melt's height is fixed by an assumed volume for each oxide, which the added thickness mostly repeats.", "note": "This is one small glass. Its step scatters from glass to glass by 0.6 to 1.2 V, depending on the layer, so only the mean of many is a prediction. A state's shares are as the DFT code divides it among the atoms, and another division would give other shares.", "zero_of_the_shifts": "The blank only adds HfO₂ to HfO₂, which should shift nothing, yet its vacuum step lies 0.26 ± 0.05 V from that of the stack with no layer, for an unknown cause. So the zero of these shifts is unsure by about that much, and those from the blank were mostly more negative than the measured ones.", "threshold_shift_of_all_cells_V": {"mean": -1.152, "standard_error": 0.073, "cells": 127, "mean_from_the_stack_with_no_layer": -0.888}, "r2SCAN": {"vacuum_step_hafnia_less_silica_eV": 0.194, "slab_gap_eV": 2.605, "highest_filled_state_shares": {"O": 0.95, "Si": 0.0, "Hf": 0.04, "Ba": 0.0, "Po": 0.0}, "lowest_empty_state_shares": {"O": 0.46, "Si": 0.0, "Hf": 0.08, "Ba": 0.0, "Po": 0.46}, "threshold_shift_V": -1.339, "largest_force_left_eV_per_angstrom": 2.194, "dopants": {"Ba": {"effective_coordination_number": 6.7, "oxygen_bond_angstrom": 2.749, "share_of_its_oxygens_on_Si": 0.63, "share_of_its_oxygens_on_Hf": 0.44}, "Po": {"effective_coordination_number": 3.72, "oxygen_bond_angstrom": 2.094, "share_of_its_oxygens_on_Si": 0.41, "share_of_its_oxygens_on_Hf": 0.59}}, "Si_O_Si_bridges": 40, "oxygens_on_one_Si": 17, "O_O_bonds": 0}, "structure_from_the_learned_potentials": {"cell_angstrom": [10.5, 10.5, 29.0], "elements": "O O O O O O O O O Si O O Si Si O Si Si Si O O O O O O O Si O O O O O Si O O O O O O O O O O Si Si Si O Si O O O Si O O O Si Si O O Si Si Si O Si O Si Si O O Si O Si Si O Hf O O Hf Hf Hf O O Hf Hf O O O O Hf O O O O Hf Hf Hf Hf Hf O O O O Hf Hf O O O Hf O Hf O O O Hf Hf O O Hf O O Hf O Hf O O O Hf Hf O O O O O O Hf O O O O O O O O O O Ba O O O Ba Po Po Po Po Ba Ba O O O O O O O O O", "tags": "01101110110101000101001000100111001000011100110111111101000100000100111121112212122111121122111111222112222212221121222222121221111122122212111111111111111111111111", "positions_angstrom": [[2.528, 2.356, 7.545], [2.862, 7.464, 10.73], [0.539, 0.239, 9.954], [9.384, 2.866, 5.272], [4.315, 1.979, 10.161], [8.588, 4.213, 13.002], [6.282, 7.679, 14.424], [5.701, 1.542, 7.93], [4.406, 2.672, 12.776], [1.662, 7.204, 9.702], [9.777, 0.232, 5.542], [1.442, 5.633, 10.045], [1.121, 2.605, 8.319], [1.211, 0.351, 11.489], [4.651, 5.591, 5.002], [5.046, 5.304, 8.156], [5.757, 1.38, 6.317], [10.024, 9.536, 9.527], [10.267, 6.33, 7.357], [6.934, 2.357, 10.389], [6.161, 8.542, 7.66], [0.676, 4.146, 8.162], [7.71, 0.044, 17.559], [8.3, 8.687, 5.99], [2.06, 7.514, 8.143], [2.782, 2.344, 5.926], [4.438, 8.139, 12.44], [6.246, 7.569, 5.217], [6.214, 5.723, 7.125], [3.146, 4.046, 15.429], [0.282, 8.1, 9.87], [0.487, 4.351, 10.371], [2.756, 3.814, 5.238], [6.211, 10.37, 5.843], [2.788, 9.688, 17.124], [10.495, 1.789, 7.477], [9.468, 9.701, 7.996], [2.093, 6.323, 5.833], [4.251, 1.66, 5.704], [4.515, 9.134, 9.797], [0.963, 2.802, 9.952], [6.775, 7.912, 10.226], [6.706, 8.83, 6.163], [8.045, 3.649, 5.858], [3.632, 8.909, 11.192], [8.728, 9.616, 10.51], [3.29, 5.213, 5.821], [3.075, 7.79, 19.731], [0.045, 0.139, 12.562], [4.917, 6.616, 9.092], [3.87, 1.622, 11.68], [5.504, 4.043, 9.051], [0.014, 3.849, 17.489], [5.472, 5.02, 13.921], [1.117, 7.121, 6.872], [3.548, 0.641, 16.932], [1.428, 1.684, 5.277], [7.371, 4.934, 5.03], [9.78, 4.975, 8.124], [10.093, 4.59, 13.346], [6.162, 5.963, 5.519], [6.855, 2.518, 5.882], [9.676, 9.382, 6.425], [8.59, 4.231, 7.298], [10.389, 1.69, 5.846], [5.582, 8.114, 9.122], [3.717, 4.89, 7.351], [0.492, 8.458, 6.18], [7.738, 8.622, 11.34], [9.496, 4.885, 9.745], [5.708, 2.397, 9.38], [5.682, 6.234, 14.995], [3.581, 9.032, 23.998], [3.328, 5.296, 16.997], [9.941, 1.436, 18.258], [5.771, 3.375, 16.513], [1.832, 2.631, 23.568], [1.833, 7.88, 23.565], [1.861, 6.086, 19.649], [7.084, 6.591, 23.934], [0.202, 10.301, 20.307], [3.581, 5.216, 22.467], [5.332, 7.879, 23.566], [5.02, 2.299, 19.335], [1.76, 8.262, 14.38], [8.587, 5.698, 18.143], [7.651, 3.018, 18.214], [0.086, 10.466, 22.467], [2.63, 1.63, 17.874], [1.95, 6.489, 17.631], [0.08, 3.782, 23.991], [5.331, 9.346, 22.178], [9.009, 6.661, 19.852], [1.076, 9.401, 15.987], [5.412, 0.086, 19.451], [4.672, 2.885, 14.796], [5.018, 6.892, 19.914], [6.774, 5.865, 16.15], [0.083, 6.592, 23.934], [3.583, 1.342, 23.94], [1.833, 4.095, 22.176], [6.762, 4.843, 17.889], [0.035, 2.445, 16.025], [8.834, 9.35, 22.174], [1.834, 1.369, 21.986], [8.835, 6.621, 21.98], [8.832, 2.629, 23.561], [0.083, 9.034, 23.992], [7.007, 1.65, 16.581], [7.079, 3.78, 23.987], [5.329, 1.367, 21.98], [7.083, 1.34, 23.931], [8.935, 10.29, 19.188], [1.614, 9.215, 19.33], [5.332, 6.618, 21.982], [2.549, 4.207, 18.571], [5.33, 2.63, 23.561], [8.832, 4.099, 22.173], [8.838, 1.37, 21.978], [0.082, 5.215, 22.466], [1.835, 6.617, 21.982], [7.082, 10.464, 22.465], [0.454, 7.617, 19.78], [3.582, 3.783, 23.993], [0.196, 9.311, 17.782], [7.081, 5.216, 22.465], [3.582, 10.465, 22.471], [0.056, 5.204, 20.294], [3.471, 0.023, 20.158], [4.966, 5.739, 18.197], [3.627, 5.394, 20.457], [8.469, 7.463, 12.148], [1.835, 9.344, 22.174], [8.834, 7.882, 23.562], [7.249, 0.196, 20.288], [3.582, 6.59, 23.937], [0.082, 1.341, 23.937], [5.33, 4.097, 22.171], [4.208, 6.558, 15.602], [7.083, 9.032, 23.991], [8.451, 8.376, 19.169], [5.597, 8.632, 19.219], [8.688, 2.065, 15.628], [6.969, 9.662, 12.394], [8.274, 1.591, 12.701], [0.026, 6.122, 13.749], [5.106, 0.47, 17.437], [4.406, 0.064, 11.984], [2.814, 5.824, 13.371], [5.37, 9.5, 13.694], [9.548, 3.236, 19.101], [3.096, 2.514, 19.68], [0.032, 8.193, 13.171], [8.038, 8.084, 16.611], [6.888, 5.146, 11.506], [0.891, 0.743, 15.58], [0.486, 4.284, 11.974], [2.245, 1.57, 11.754], [3.66, 1.233, 15.436], [6.251, 1.354, 14.71], [0.262, 3.625, 14.46], [6.941, 5.76, 20.093], [9.756, 8.828, 14.906], [2.179, 9.555, 11.534]]}, "structure_after_r2SCAN": {"cell_angstrom": [10.5, 10.5, 29.0], "elements": "O O O O O O O O O Si O O Si Si O Si Si Si O O O O O O O Si O O O O O Si O O O O O O O O O O Si Si Si O Si O O O Si O O O Si Si O O Si Si Si O Si O Si Si O O Si O Si Si O Hf O O Hf Hf Hf O O Hf Hf O O O O Hf O O O O Hf Hf Hf Hf Hf O O O O Hf Hf O O O Hf O Hf O O O Hf Hf O O Hf O O Hf O Hf O O O Hf Hf O O O O O O Hf O O O O O O O O O O Ba O O O Ba Po Po Po Po Ba Ba O O O O O O O O O", "tags": "01101110110101000101001000100111001000011100110111111101000100000100111121112212122111121122111111222112222212221121222222121221111122122212111111111111111111111111", "positions_angstrom": [[2.528, 2.356, 7.545], [2.889, 7.47, 10.709], [0.554, 0.232, 9.934], [9.384, 2.866, 5.272], [4.246, 1.979, 10.058], [8.651, 4.147, 12.844], [6.448, 7.868, 14.384], [5.701, 1.542, 7.93], [4.48, 2.6, 12.638], [1.678, 7.224, 9.702], [9.777, 0.232, 5.542], [1.466, 5.648, 10.008], [1.121, 2.605, 8.319], [1.206, 0.301, 11.486], [4.651, 5.591, 5.002], [5.046, 5.304, 8.156], [5.757, 1.38, 6.317], [10.03, 9.538, 9.521], [10.267, 6.33, 7.357], [6.899, 2.33, 10.356], [6.161, 8.542, 7.66], [0.676, 4.146, 8.162], [7.685, 0.079, 17.729], [8.3, 8.687, 5.99], [2.06, 7.514, 8.143], [2.782, 2.344, 5.926], [4.491, 8.145, 12.393], [6.246, 7.569, 5.217], [6.214, 5.723, 7.125], [3.309, 3.91, 15.124], [0.278, 8.095, 9.861], [0.539, 4.359, 10.351], [2.756, 3.814, 5.238], [6.211, 10.37, 5.843], [2.895, 9.419, 16.985], [10.495, 1.789, 7.477], [9.468, 9.701, 7.996], [2.093, 6.323, 5.833], [4.251, 1.66, 5.704], [4.506, 9.132, 9.745], [0.999, 2.806, 9.942], [6.796, 7.92, 10.197], [6.706, 8.83, 6.163], [8.045, 3.649, 5.858], [3.674, 8.939, 11.188], [8.725, 9.638, 10.474], [3.29, 5.213, 5.821], [3.581, 7.606, 19.421], [0.032, 0.044, 12.531], [4.93, 6.609, 9.092], [3.852, 1.567, 11.57], [5.498, 4.034, 9.026], [0.392, 3.677, 17.254], [5.681, 5.358, 13.372], [1.117, 7.121, 6.872], [3.731, 0.32, 16.715], [1.428, 1.684, 5.277], [7.371, 4.934, 5.03], [9.78, 4.975, 8.124], [10.131, 4.508, 13.285], [6.162, 5.963, 5.519], [6.855, 2.518, 5.882], [9.676, 9.382, 6.425], [8.59, 4.231, 7.298], [10.389, 1.69, 5.846], [5.585, 8.114, 9.12], [3.717, 4.89, 7.351], [0.492, 8.458, 6.18], [7.737, 8.654, 11.319], [9.523, 4.882, 9.746], [5.677, 2.391, 9.357], [5.928, 6.294, 14.658], [4.107, 8.861, 23.661], [3.732, 5.062, 16.731], [10.202, 1.298, 17.969], [5.898, 3.262, 16.145], [2.358, 2.46, 23.231], [2.359, 7.709, 23.228], [2.354, 5.854, 19.377], [7.61, 6.42, 23.597], [0.766, 10.182, 19.994], [4.107, 5.045, 22.13], [5.858, 7.708, 23.229], [5.78, 1.935, 18.676], [1.848, 8.125, 14.2], [8.995, 5.783, 17.704], [8.086, 3.05, 17.739], [0.612, 10.296, 22.13], [3.023, 1.368, 17.742], [2.368, 6.232, 17.399], [0.606, 3.611, 23.654], [5.857, 9.176, 21.841], [9.512, 6.534, 19.496], [1.153, 9.243, 15.779], [6.087, -0.238, 18.954], [4.665, 2.561, 14.635], [5.501, 6.695, 19.594], [7.083, 5.776, 15.702], [0.609, 6.421, 23.597], [4.11, 1.171, 23.603], [2.359, 3.924, 21.839], [7.233, 4.845, 17.486], [0.085, 2.196, 15.846], [9.361, 9.179, 21.837], [2.36, 1.198, 21.649], [9.362, 6.45, 21.643], [9.358, 2.458, 23.224], [0.609, 8.863, 23.655], [7.058, 1.545, 16.459], [7.606, 3.609, 23.65], [5.855, 1.196, 21.643], [7.61, 1.169, 23.594], [9.46, 10.146, 19.047], [2.131, 9.022, 19.0], [5.858, 6.447, 21.645], [3.106, 3.904, 18.319], [5.857, 2.459, 23.224], [9.358, 3.928, 21.836], [9.364, 1.2, 21.641], [0.608, 5.044, 22.129], [2.361, 6.446, 21.645], [7.609, 10.293, 22.128], [0.955, 7.429, 19.466], [4.108, 3.612, 23.656], [0.368, 9.19, 17.6], [7.607, 5.045, 22.128], [4.108, 10.294, 22.134], [0.514, 4.973, 19.923], [4.104, -0.143, 19.768], [5.408, 5.583, 17.876], [4.155, 5.192, 20.122], [8.506, 7.504, 12.111], [2.361, 9.173, 21.837], [9.36, 7.711, 23.225], [7.725, -0.063, 20.096], [4.108, 6.42, 23.6], [0.609, 1.17, 23.6], [5.856, 3.926, 21.834], [4.472, 6.45, 15.386], [7.609, 8.861, 23.654], [8.88, 8.27, 19.024], [6.166, 8.314, 18.667], [8.758, 1.667, 15.436], [6.956, 9.694, 12.321], [8.301, 1.552, 12.593], [0.024, 6.035, 13.742], [5.318, 0.039, 16.932], [4.389, 0.035, 11.871], [3.025, 5.825, 13.158], [5.399, 9.527, 13.677], [9.883, 3.108, 18.83], [3.926, 2.248, 19.391], [0.043, 8.027, 13.088], [7.992, 8.152, 16.557], [7.027, 5.136, 11.267], [1.088, 0.596, 15.386], [0.592, 4.295, 11.942], [2.232, 1.534, 11.742], [3.696, 0.93, 15.196], [6.34, 1.072, 14.52], [0.232, 3.45, 14.344], [7.446, 5.566, 19.712], [9.824, 8.698, 14.822], [2.175, 9.516, 11.495]]}, "run_times": ["melt and quench of 2 cells with the learned potential PET-MAD, 64 runs (164 atoms): 2,503 to 6,316 s each on 4 vCPUs (AMD EPYC, Intel Xeon).", "r²SCAN relaxation, 127 runs (164 atoms): 469 to 2,619 s each on 16 vCPUs (AMD EPYC, Intel Xeon).", "HSE06 single point, 4 runs (164 atoms): 750 to 1,124 s each on 16 vCPUs (AMD EPYC, Intel Xeon)."]}